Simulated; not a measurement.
{"formula": "C6H4Cl2CuN2S", "space_group": "P2_1/m", "property": "electric field gradients and quadrupole couplings", "method": {"name": "r²SCAN+rVV10", "program": "dft", "known_error": "In our tests on 74 crystals, none a known magnet or with a U, 83 quadrupole couplings lay typically 10% from the measured ones, but small ones can be far off, and in four salts with nearly degenerate d orbitals Fe's Mössbauer splittings were mostly 1.6 to 3 times too large."}, "notes": ["The gradients are for atoms at rest. Vzz is the tensor's principal value of largest size. A coupling is the size of eQVzz/h, for the isotope's tabulated quadrupole moment Q (Stone, IAEA, INDC(NDS)-0833, 2021). A site's number counts its element's sites in the structure's order.", "The gradients are those of the magnetic state, whose order, uneven filling of the orbitals or slight distortion can give a site a gradient or an asymmetry that the structure's symmetry forbids. Where it makes a site's atoms differ, the largest is given. An NQR line leaves out the hyperfine field of that order, which would split it.", "Our tests had no ²H, and no ¹⁴N in a molecule. Where water or a CH₃, NH₃ or NH₄ group turns, a measured coupling is an average, and can be far smaller.", "The remaining notes are on the crystal's structure and ground state.", "r²SCAN binds monovalent Cu in halides too weakly against divalent Cu and the metal, by 0.3 to 0.5 eV for each Cu atom in our tests against measurement. So it makes the real CuCl, CuBr and CuI unstable, and halides with less Cu too stable.", "Without a U, the gap in r²SCAN+rVV10 of a compound with moments on an open d shell can be several times too narrow.", "r²SCAN+rVV10 can choose the wrong magnetic order, or give one to a crystal that really has none."], "caution": "Some of these results are doubtful; see the notes after them.", "values": {"sites": {"Cu": {"Vzz_1e21_V_per_m2": -12.7, "asymmetry": 0.06, "Vzz_axis": "at 90° to its shortest bond (to N)", "isotope": "63Cu", "quadrupole_coupling_size_MHz": 67.6, "highest_NQR_line_MHz": 33.8}, "C1": {"Vzz_1e21_V_per_m2": 2.57, "asymmetry": 0.6}, "C2": {"Vzz_1e21_V_per_m2": -2.63, "asymmetry": 0.37}, "C3": {"Vzz_1e21_V_per_m2": 3.52, "asymmetry": 0.15}, "N": {"Vzz_1e21_V_per_m2": -4.34, "asymmetry": 0.95, "isotope": "14N", "quadrupole_coupling_size_MHz": 2.15, "highest_NQR_line_MHz": 2.12}, "H1": {"Vzz_1e21_V_per_m2": 2.92, "asymmetry": 0.08, "isotope": "2H", "quadrupole_coupling_size_MHz": 0.201, "highest_NQR_line_MHz": 0.155}, "H2": {"Vzz_1e21_V_per_m2": 2.8, "asymmetry": 0.07, "isotope": "2H", "quadrupole_coupling_size_MHz": 0.194, "highest_NQR_line_MHz": 0.148}, "S": {"Vzz_1e21_V_per_m2": 20.9, "asymmetry": 0.25, "isotope": "33S", "quadrupole_coupling_size_MHz": 35.0, "highest_NQR_line_MHz": 17.7}, "Cl": {"Vzz_1e21_V_per_m2": 12.3, "asymmetry": 0.46, "isotope": "35Cl", "quadrupole_coupling_size_MHz": 24.3, "highest_NQR_line_MHz": 12.6}}}, "structure": {"cell": {"a": 3.681, "b": 12.391, "c": 8.694, "beta": 98.87}, "sites": [["Cu", "2a", 0, 0, 0], ["C", "4f", 0.0033, 0.1342, 0.6321], ["C", "4f", 0.0316, 0.692, 0.2315], ["C", "4f", 0.0471, 0.1928, 0.5026], ["N", "4f", 0.0638, 0.6516, 0.0898], ["H", "4f", -0.0015, 0.0471, 0.6329], ["H", "4f", 0.083, 0.1511, 0.3965], ["S", "2e", 0.9037, 0.25, 0.0304], ["Cl", "4f", 0.4642, 0.0607, 0.1831]], "relaxed_in": "r²SCAN+rVV10", "starting_structure": "a measured one from the Crystallography Open Database"}, "ground_state": {"method": "r²SCAN+rVV10", "program": "dft", "energy_above_hull_meV_per_atom": 264, "magnetic_order": "antiferromagnetic"}, "notes_on_the_results": {"notes": ["Among the atoms of Cu, Vzz lies along 2 different directions.", "By Löwdin's projections, Cu's d orbitals hold 9.37 electrons, and dxy + dx²−y² − (dxz + dyz)/2 − dz² is −0.55, with z along the axis of Vzz. These counts move charge from anions to cations, so they compare only between sites with like neighbours, and to about 0.03 electron. A positive imbalance makes Vzz more positive, but uneven p orbitals, which aren't counted, often outweigh it.", "Where the asymmetry is near 1, Vzz's sign and axis say little."]}, "run_times": {"this_property": ["r²SCAN+rVV10 single point with electric field gradients (32 atoms, 96 k-points, spin-polarised): 87 s on 16 vCPUs (AMD EPYC).", "r²SCAN+rVV10 single point (32 atoms, 96 k-points, spin-polarised): 77 s on 16 vCPUs (AMD EPYC).", "Together these used 44 vCPU-minutes."]}}